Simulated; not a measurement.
{"formula": "LiBr", "space_group": "Fm-3m", "property": "the elastic constants, and the bulk, shear and Young's moduli", "method": {"name": "small strains, starting from the crystal as relaxed in r²SCAN", "program": "VASP 6.6.1", "run_in": "r²SCAN", "as_run": ["VASP left the PAW compensation charge out of the functional (LNOAUGXC), except in each run's rough start in PBEsol.", "VASP strained the relaxed crystal, in r²SCAN."], "in_general": "The cell is strained slightly along each independent direction, its atoms are relaxed, and the elastic constants are read from the stresses, in the ground state's own method and magnetic order. The moduli are Hill's means for a dense polycrystal at 0 K. They say how a perfect crystal gives at first, and nothing of when it yields or breaks. Our DFT code, VASP or ABINIT gives the forces and stresses, and our own scripts fit the constants to them. Outside our DFT code they also relax the atoms, and they correct VASP's stress for its cutoff."}, "notes": ["VASP strained the relaxed crystal, in r²SCAN."], "structure": {"cell": {"a": 5.48}, "sites": [["Li", "4a", 0, 0, 0], ["Br", "4b", 0.5, 0.5, 0.5]], "relaxed_in": "r²SCAN", "starting_structure": "a measured one from the Crystallography Open Database"}, "values": {"bulk_modulus_in_GPa": 28, "shear_modulus_in_GPa": 19, "Young's_modulus_in_GPa": 46}, "notes_on_the_results": {"notes": ["Elastic constants in GPa (atoms relaxed under strains of about 1%): C₁₁ = 48.1, C₁₂ = 17.8, C₄₄ = 21.4.", "A polycrystal, by Hill's mean: bulk modulus 27.9 GPa, shear modulus 18.6 GPa, Young's modulus 45.7 GPa, Poisson's ratio 0.23.", "VASP left the PAW compensation charge out of the functional (LNOAUGXC), except in each run's rough start in PBEsol. The crystal was first relaxed again with that setting, which changed its volume by under 0.1%. This calculation doesn't test the error that LNOAUGXC itself brings.", "Each strained cell's stress is from a further run on its relaxed atoms, which was restarted until that stress changed by under 0.004 GPa."]}, "run_times": {"this_calculation": ["VASP, r²SCAN single point for the elastic constants, 4 runs (2 atoms): from 23 s (5×5×5 k-mesh, light settings) to 4.3 min (432 k-points, restarted until its stress was steady) on 4 vCPUs, summing to 8.3 min.", "The learned potential PET-OMat, finite-difference Hessian to precondition DFT's relaxation for the elastic constants, 3 runs (2 atoms): 1 to 9 s each on 4 vCPUs, summing to 11 s.", "VASP, r²SCAN relaxation for the elastic constants (2 atoms, 5×5×5 k-mesh, 3 steps): 2.5 min on 4 vCPUs (AMD EPYC).", "VASP, r²SCAN relaxation in a fixed cell for the elastic constants, 2 runs (2 atoms, 432 k-points, 1 step): 68 to 86 s each on 4 vCPUs (AMD EPYC).", "Together these used 54 vCPU-minutes."]}}